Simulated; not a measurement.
{"formula": "Ca2Bi2Se5", "space_group": "P-3m1", "property": "relaxed structure and formation energy", "method": {"name": "r²SCAN+rVV10", "program": "dft", "known_error": "On layered crystals in our tests, it missed measured formation enthalpies by 0.08 eV per atom and volumes by 1.9% on average. Its competing phases and elements may have used any of our builds. Put on one zero, their energies agreed within 0.13 meV per atom in nine of ten, but about one magnetic run in fifty ended in another state."}, "notes": ["The values with spin–orbit coupling rest on a further run, with no atom moved. All the others leave it out. In our tests on four compounds of Pb, formation energies lay 0.12 eV per atom below measured enthalpies on average without the coupling, and 0.03 below with it.", "The hull is built from a list of measured and predicted phases of these elements, in the same method. Most of those were relaxed by a learned potential and then loosely by DFT, which in a few left the potential's cell as it was.", "Without spin–orbit coupling, which lowers free atoms of Tl, Pb, Bi and Po, the cohesive energy is too high.", "A label such as Se1 counts that element's sites, in the structure's order.", "The formation energy is relative to fcc Ca, rhombohedral Bi and trigonal Se.", "Our list of phases has no other structure of this formula, so none was compared.", "Its two gaps alone don't show whether spin–orbit coupling has inverted the bands.", "Without spin–orbit coupling, the gap in r²SCAN+rVV10 of a compound of Pb, Bi or Po can be far wider than the real one, as it is in PbTe and Bi₂Te₃.", "With spin–orbit coupling a gap in r²SCAN+rVV10 is usually too narrow, unless the bands are inverted, so it needn't be nearer the real one than the gap without."], "structure": {"cell": {"a": 4.163, "c": 16.638}, "sites": [["Ca", "2d", "1/3", "2/3", 0.1027], ["Bi", "2c", 0, 0, 0.3227], ["Se", "1a", 0, 0, 0], ["Se", "2d", "1/3", "2/3", 0.4147], ["Se", "2d", "1/3", "2/3", 0.7955]], "relaxed_in": "r²SCAN+rVV10", "before_relaxation": {"source": "a calculated one, made by putting other elements into a structure from the Materials Project or the Crystallography Open Database and relaxing it with the learned potential PET-OMat", "space_group": "P-3m1", "cell": {"a": 4.204, "c": 17.501}, "sites": [["Ca", "2d", "1/3", "2/3", 0.0986], ["Bi", "2c", 0, 0, 0.3095], ["Se", "1a", 0, 0, 0], ["Se", "2d", "1/3", "2/3", 0.398], ["Se", "2d", "1/3", "2/3", 0.8034]]}}, "values": {"formation_energy_eV_per_atom": -1.267, "energy_above_hull_meV_per_atom": 15, "cohesive_energy_eV_per_atom": 3.83, "band_gap_eV": 1.2, "gap_is_direct": true, "least_direct_gap_eV": 1.2, "density_g_per_cm3": 5.94, "volume_Å3_per_atom": 27.75, "magnetic_order": "none", "formation_energy_with_spin_orbit_eV_per_atom": -1.207, "band_gap_with_spin_orbit_eV": 0.51, "least_direct_gap_with_spin_orbit_eV": 0.51, "dimensions_of_bonding": 2, "is_polar": false, "nearest_neighbours_Å": {"Bi–Se": 2.85, "Ca–Se": 2.94}, "neighbours": {"Ca": "6 Se (3 at 2.94 and 3 at 2.95 Å) [CaSe₆ octahedron]", "Bi": "6 Se (3 at 2.85 and 3 at 3.11 Å) [BiSe₆ octahedron, angles 84 to 94°]", "Se1": "6 Ca at 2.95 Å", "Se2": "3 Bi at 2.85 Å", "Se3": "3 Ca at 2.94 Å and 3 Bi at 3.11 Å"}, "lowest_mixture_of_other_formulas": [{"formula": "Bi2Se3", "space_group": "R-3m", "share_of_atoms": 0.556, "formation_energy_eV_per_atom": -0.439, "structure_is_from": "the Materials Project"}, {"formula": "CaSe", "space_group": "Fm-3m", "share_of_atoms": 0.444, "formation_energy_eV_per_atom": -2.337, "structure_is_from": "the Materials Project"}], "energy_above_that_mixture_meV_per_atom": 15}, "notes_on_the_results": {"notes": ["DFT reaches this structure both by itself and after a learned potential has taken the relaxation's first steps. No distortion of lower symmetry was looked for, except any that an order of spins or orbitals brings, so the crystal may be unstable against one.", "Through its 6 Se, Ca shares edges with 9 Ca and 3 Bi, and corners with 3 Ca (Ca–Se–Ca 180°) and 3 Bi. Through its 6 Se, Bi shares edges with 3 Ca and 6 Bi, and corners with 3 Ca.", "The strongest bonds, judged by their lengths, form layers, and the shortest contact between those is Se–Se at 3.72 Å.", "No moments survive from a start with parallel spins.", "The band gap is direct, at Γ."]}, "run_times": {"relaxation_and_ground_state": ["The learned potential PET-MAD, first guess at the structure, which DFT may not use (9 atoms): 12 s on 4 vCPUs (AMD EPYC).", "r²SCAN+rVV10 single point, 3 runs (9 atoms, 36 k-points): from 7 s to 11 s (spin-polarised) on 4 vCPUs (AMD EPYC), summing to 29 s.", "r²SCAN+rVV10 relaxation, 2 runs (9 atoms, 36 k-points): 15 s (6 steps) and 19 s (8 steps) on 4 vCPUs (AMD EPYC).", "r²SCAN+rVV10 relaxation (9 atoms, 225 k-points, 2 steps): 5 s on 16 vCPUs (AMD EPYC).", "r²SCAN+rVV10 single point with band energies, 2 runs (9 atoms, 36 k-points): 7 s (bands at 5 k-points) and 19 s (bands at 59 k-points) on 4 vCPUs (AMD EPYC).", "r²SCAN+rVV10+SOC single point with band energies, 2 runs (9 atoms, 36 k-points): 10 s (bands at 7 k-points) and 23 s (with a search for the band edges over many further k-points) on 16 vCPUs.", "Together these used 17 vCPU-minutes."]}}